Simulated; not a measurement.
{"what": "the Si 2p, Hf 4f and O 1s XPS lines at a defect", "defect": "a vacancy of O", "place": "1.1 Å into the amorphous HfO₂ from interface 1, the upper (001) face of Si under HfO₂", "stack": "HfO₂ on Si(001)", "series": ["XPS lines: the O vacancy in a stack of HfO₂ on Si(001), by its depth at interface 1, the upper (001) face of Si under HfO₂"], "model": "The clean cell has 237 atoms and is 10.9 × 10.9 Å in the plane. It repeats 17 Å of Si and 14 Å of amorphous HfO₂, with no vacuum. The cell is a periodic stack of 17 Å of Si(001), at its own r²SCAN lattice in the plane, and 14 Å of amorphous HfO₂, of about 10.0 g/cm³. The channel's two faces have 24 Si–O and 4 Si–H bonds, and 2 Si–Si between their own atoms. The film has just enough oxygen to close every shell. The learned potentials NEP89 and PET-MAD melted the film and cooled it over about 160 ps, with restraints that kept the faces' chosen bonds, the layers and a small dipole, and kept it from crystallising. It was chosen from several such quenches for a clean gap and a weak field in the channel, in r²SCAN. r²SCAN made and undid 24 defects in it, to let it settle, and relaxed its atoms and its period. A real interface has many local structures, and this is only one model.", "method": "XPS binding energies by ΔSCF in VASP 6.6.1, with plane waves to 420 eV and PAW potentials, in the screened hybrid HSE06, the meta-GGA r²SCAN and the GGA PBEsol, each self-consistent. A binding energy is the total energy with one core electron taken from one atom, less the ground state's, with the atoms held. The valence electrons relax about the hole. The hole is spherical and has no spin, and the other core electrons are frozen, so there are no multiplets, spin–orbit splittings, satellites or widths. The structures were relaxed beforehand in our DFT code's HSE06. The runs have the one k-point (¼, ¼, ¼). The electron leaves the cell, and the hole's periodic images are removed by this study's own solution of Komsa and Pasquarello's model, with the layers' calculated optical permittivities. That leaves a lone hole at its nearest interface, with the thick layer on each side going on for ever, and with any layer of under 8.5 Å between them as it is. No layer has free carriers. The defect has the lowest form that a search found near its site, from starts that were built by rule or proposed by learned potentials. It's named as it was built, and its bonds show what it became. Only a few of the added and near atoms have a hole. Most near ones were picked for a bond to an added atom or for the largest change of their potential in our DFT code, so they aren't typical. Each charge has the spin that a search for lower electronic states found in our DFT code, and keeps it with the hole. Of the charges that stayed at the defect, those given are up to three that HSE06 has lowest as the Fermi level crosses the gap of Si, with the one at its top, and the neutral one of a bare O vacancy. None under −4 was tried, and those over +4 only for some impurities and added protons. The defect's own images are removed by that model too, with static permittivities, and its cell is lined up with the clean stack at the far atoms. The PAW files are H, Hf_sv_GW, O and Si_GW. VASP's warning from BRMIX comes once, as a charged cell's run starts from neutral atoms' densities, and is harmless there. Where mixing didn't settle, a run went on by direct minimisation, and any error from FEXCP is that first try's.", "known_errors": "Against measurements, this study's HSE06 values (r²SCAN's at metals) were off on average by 0.32 eV (28.4%) in 55 shifts of atoms at interfaces or defects (with the right sign in 50 of the 51 of 0.3 eV or more), 0.33 eV (12.1%) in 16 shifts between layers (with the right sign in 16 of the 16 of 0.3 eV or more) and 0.42 eV (42% of a typical shift of 1 eV) in 38 lines counted from another element's or from a metal's Fermi level. Our marks are 25% with nine right signs in ten for each of the first two groups, and 0.5 eV for the third. By those, the first misses. Without GeO₂'s values, whose miss led us to change Ge's PAW file, the first group was 0.29 eV (26.6%) off, and the first misses. 49 more measured values have no calculated one. A measured peak's assignment to a bonding is itself often inferred, and some were measured on another shell, as Ga's and Ge's 3d. Of the shifts in the first two groups, Si's 36 were 0.20 eV (10.8%) off; O's 12 were 0.50 eV (32.1%) off. As a test of the frozen core, HSE06's shifts between gas molecules were set against all-electron ΔSCF in PySCF: Si 2p was, on average over 5 shifts, 0.26 eV (12%) too large; Hf 4f was, on average over 3 shifts, 0.29 eV (21%) too large; O 1s was, on average over 15 shifts, 0.02 eV (1%) off. In r²SCAN, a cell of twice the area moved six shifts in three clean stacks by up to 0.04 eV (4% of a shift of 1 eV), and a 4 × 4 mesh of k-points by up to 0.01. A shift between two layers includes this model's interface dipole. Its error can only be judged from the band offsets, which have the functional's own error too. In our DFT code's HSE06 its barrier for holes from Si into amorphous HfO₂, as a mean over its interfaces, is 0.20 eV (8%) under the median of 6 laboratories' measurements, which span 0.6 eV. Over this study's defects the size checks average 0.02, 0.03 and 0.07 eV at charges 0, ±1 and ±2 (about 9, 3 and 6% of the initial-state changes), though far-reaching forms have none. At ±3 and ±4, where few have one, the correction for the defect's images averages 0.4 eV (25%). No higher charge has one, so those are the least sure. ", "notes": ["A hole and its periodic images can pull an empty level under the filled ones, and the lowest state then has electrons in that level, which sudden photoemission need not put there. Where that happened or was likely, or the run didn't settle, the value is instead that of the state which direct minimisation reaches from the ground state's orbitals, with no empty bands, of which VASP warns. That is so in r²SCAN and PBEsol for Hf215 in the clean stack, Hf235 in the clean stack and Hf141 in charge 0."], "conventions": "A shift is positive where the binding energy is higher, and counts from a layer's mean line in the clean stack: Si 2p from that of the Si and Hf 4f and O 1s from that of the amorphous HfO₂. A mean line is that of the layer's regular inner atoms, with their mean initial state and the mean screening of up to three of them. A shift's initial-state part is that of the core's Kohn–Sham level in the ground state, and its final-state part is the rest, which comes from how the hole is screened. Each binding energy is calculated as a difference from the same line in a gas, and put on an absolute scale by the measured Si 2p at 107.3 eV in SiH₄ (as given in Ozaki, arXiv:1607.05544, 2016) and O 1s at 539.9 eV in H₂O (as given in Huang, J. Chem. Theory Comput., 20, 7990, 2024). A shift uses no measured value. The valence edge of Si is its bulk's, at the layer's middle in the clean stack, in each functional's own bands, and a crystal's includes spin–orbit coupling. Its distance from this cell's last filled level is our DFT code's, with r²SCAN's for PBEsol. A measurement from the Fermi level is higher by that level's height over the edge. An IAO charge is an atom's charge in our DFT code's intrinsic atomic orbitals, in HSE06, without the hole. Atoms keep their numbers in the clean stack. A depth counts from the plane that divides two layers, which an interface's own atoms can lie on either side of. Interface 1 is the upper (001) face of Si under HfO₂. Interface 2 is the lower (001) face of Si under HfO₂. Added atoms follow the last. A change is an atom's binding energy with the defect, less its own in the clean stack. Places in Å count from the defect's centre, with z across the layers. A size check is what a cell of twice the area, relaxed again, would add to a line's initial-state part, going by the potential at that atom in our DFT code's HSE06. The values don't include it.", "mean_lines_of_the_clean_stack": [{"line": "Si 2p", "layer": "Si", "inner_atoms": 72, "of_which_a_hole_counts_in_the_mean": 1, "shift_eV": "the zero", "Si 2p binding energy from the valence edge of Si, eV": {"HSE06": 99.17, "r²SCAN": 99.31, "PBEsol": 99.63}, "standard_deviation_of_their_initial_state_shifts_in_PBEsol_eV": 0.08, "slope_of_the_layer's_initial_state_shifts_along_z_in_PBEsol_eV_per_nm": 0.1, "part of the line that is screening by the other layers, in the continuum model, eV": 0.02}, {"line": "Hf 4f", "layer": "amorphous HfO₂", "inner_atoms": 27, "of_which_a_hole_counts_in_the_mean": 3, "shift_eV": "the zero", "Hf 4f binding energy from the valence edge of Si, less that of gaseous HfF₄ from the vacuum, eV": {"HSE06": -9.03, "r²SCAN": -8.69, "PBEsol": -8.5}, "standard_deviation_of_their_initial_state_shifts_in_PBEsol_eV": 0.25, "slope_of_the_layer's_initial_state_shifts_along_z_in_PBEsol_eV_per_nm": 0.28, "part of the line that is screening by the other layers, in the continuum model, eV": -0.06}, {"line": "O 1s", "layer": "amorphous HfO₂", "inner_atoms": 57, "of_which_a_hole_counts_in_the_mean": 3, "shift_eV": "the zero", "O 1s binding energy from the valence edge of Si, eV": {"HSE06": 529.99, "r²SCAN": 530.26, "PBEsol": 530.58}, "standard_deviation_of_their_initial_state_shifts_in_PBEsol_eV": 0.27, "slope_of_the_layer's_initial_state_shifts_along_z_in_PBEsol_eV_per_nm": 0.28, "part of the line that is screening by the other layers, in the continuum model, eV": -0.06}], "the_same_atoms_in_the_clean_stack": [{"atom": "Si98", "place": "0.4 Å into the Si from interface 1", "bonds_angstrom": {"O109": 1.632, "O105": 1.676, "Si90": 2.369, "Si89": 2.392}, "iao_charge": 1.03, "Si 2p shift, eV": {"HSE06": 1.84, "r²SCAN": 1.87, "PBEsol": 1.65}, "parts_of_PBEsol's_shift_eV": {"initial_state": 1.1, "final_state": 0.55}}, {"atom": "Hf141", "place": "2.2 Å into the amorphous HfO₂ from interface 1", "bonds_angstrom": {"O227": 1.975, "O109": 2.015, "O189": 2.029, "O164": 2.1, "O108": 2.172, "O145": 2.174}, "iao_charge": 1.53, "Hf 4f shift, eV": {"HSE06": -0.13, "r²SCAN": -0.16, "PBEsol": -0.2}, "parts_of_PBEsol's_shift_eV": {"initial_state": -0.11, "final_state": -0.09}}, {"atom": "O145", "place": "3.5 Å into the amorphous HfO₂ from interface 1", "bonds_angstrom": {"Hf185": 2.156, "Hf141": 2.174, "Hf236": 2.198, "Hf168": 2.216}, "iao_charge": -0.8, "O 1s shift, eV": {"HSE06": 0.47, "r²SCAN": 0.45, "PBEsol": 0.41}, "parts_of_PBEsol's_shift_eV": {"initial_state": 0.4, "final_state": 0.01}}, {"atom": "O105", "place": "0.3 Å into the amorphous HfO₂ from interface 1", "bonds_angstrom": {"Si98": 1.676, "Si103": 1.687, "Hf138": 2.811}, "bond_angles_degrees": [100, 119, 141], "iao_charge": -0.89, "O 1s shift, eV": {"HSE06": 1.31, "r²SCAN": 1.36, "PBEsol": 1.2}, "parts_of_PBEsol's_shift_eV": {"initial_state": 1.15, "final_state": 0.05}}], "with_the_defect": [{"charge": "0", "net_spin_moment_mu_B": 0, "Fermi levels at which our DFT code's HSE06 has it lowest of the charges that stayed at the defect, in eV over the valence edge of Si where that layer comes nearest, in a gap of 1.13 eV": [0.0, 1.13], "place": "1.0 Å into the amorphous HfO₂ from interface 1", "new_bonds_angstrom": {"Si98–Hf141": 3.08}, "atoms_with_a_hole": [{"atom": "Si98", "which": "1.3 Å from the defect's centre", "place": "0.1 Å into the Si from interface 1", "bonds_angstrom": {"O105": 1.766, "Si90": 2.418, "Si89": 2.434, "Hf141": 3.08}, "iao_charge": 0.16, "Si 2p shift, eV": {"HSE06": 0.85, "r²SCAN": 0.83, "PBEsol": 0.76}, "parts_of_PBEsol's_shift_eV": {"initial_state": 0.6, "final_state": 0.16}, "change_eV": {"HSE06": -0.99, "r²SCAN": -1.04, "PBEsol": -0.88}, "parts_of_PBEsol's_change_eV": {"initial_state": -0.5, "final_state": -0.38}, "size_check_eV": 0.01}, {"atom": "Hf141", "which": "1.9 Å from the defect's centre", "place": "2.1 Å into the amorphous HfO₂ from interface 1", "bonds_angstrom": {"O227": 1.964, "O189": 2.013, "O164": 2.086, "O145": 2.161, "O108": 2.175, "Si98": 3.08}, "iao_charge": 1.46, "Hf 4f shift, eV": {"HSE06": -0.04, "r²SCAN": -0.08, "PBEsol": -0.09}, "parts_of_PBEsol's_shift_eV": {"initial_state": 0.25, "final_state": -0.34}, "change_eV": {"HSE06": 0.09, "r²SCAN": 0.08, "PBEsol": 0.11}, "parts_of_PBEsol's_change_eV": {"initial_state": 0.36, "final_state": -0.25}, "size_check_eV": 0.01}, {"atom": "O145", "which": "4.1 Å from the defect's centre", "place": "3.5 Å into the amorphous HfO₂ from interface 1", "bonds_angstrom": {"Hf185": 2.16, "Hf141": 2.161, "Hf168": 2.213, "Hf236": 2.219}, "iao_charge": -0.8, "O 1s shift, eV": {"HSE06": 0.49, "r²SCAN": 0.47, "PBEsol": 0.45}, "parts_of_PBEsol's_shift_eV": {"initial_state": 0.54, "final_state": -0.09}, "change_eV": {"HSE06": 0.02, "r²SCAN": 0.02, "PBEsol": 0.04}, "parts_of_PBEsol's_change_eV": {"initial_state": 0.15, "final_state": -0.11}, "size_check_eV": 0.01}, {"atom": "O105", "which": "2.3 Å from the defect's centre", "place": "0.6 Å into the amorphous HfO₂ from interface 1", "bonds_angstrom": {"Si103": 1.723, "Si98": 1.766, "Hf138": 2.49}, "bond_angles_degrees": [103, 119, 138], "iao_charge": -0.85, "O 1s shift, eV": {"HSE06": 1.25, "r²SCAN": 1.28, "PBEsol": 1.13}, "parts_of_PBEsol's_shift_eV": {"initial_state": 1.32, "final_state": -0.19}, "change_eV": {"HSE06": -0.06, "r²SCAN": -0.08, "PBEsol": -0.07}, "parts_of_PBEsol's_change_eV": {"initial_state": 0.17, "final_state": -0.24}, "size_check_eV": 0.0}], "near_atoms_angstrom": {"Si98": [0.36, 0.47, -1.11], "Hf141": [-1.32, -0.86, 1.1], "O105": [1.59, 1.56, -0.47], "O189": [-0.2, -0.22, 2.65], "Hf138": [1.67, 0.96, 1.95], "O226": [2.03, -1.17, 1.61], "O227": [-2.62, 0.56, 1.46], "O164": [-0.62, -2.82, 1.22], "Si90": [1.53, -1.02, -2.62], "O144": [0.21, 2.35, 2.21], "O108": [-2.63, -1.89, -0.29], "Si89": [-1.03, 1.69, -2.69], "Hf224": [1.38, -3.14, 1.42], "O110": [-2.38, 3.12, -0.05], "Si103": [2.68, 2.75, -1.06], "O145": [-2.67, -1.87, 2.45], "O177": [3.7, 0.74, 1.82]}, "PBEsol's initial-state changes of the near atoms' lines, with no hole, eV": {"Si98 2p": -0.5, "Hf141 4f": 0.36, "O105 1s": 0.17, "O189 1s": 0.12, "Hf138 4f": -0.07, "O226 1s": 0.08, "O227 1s": 0.06, "O164 1s": 0.04, "Si90 2p": 0.01, "O144 1s": 0.03, "O108 1s": 0.02, "Si89 2p": -0.02, "Hf224 4f": -0.01, "O110 1s": -0.06, "Si103 2p": 0.08, "O145 1s": 0.15, "O177 1s": 0.04}}], "agreement_of_the_functionals_on_the_changes": {"margin": 0.1, "all methods": {"on_each_atom's_sign": {"agree": 1, "disagree": 0, "too_close_to_tell": 3}, "on_each_pair's_order": {"agree": 4, "disagree": 0, "too_close_to_tell": 2}}, "r²SCAN against HSE06": {"on_each_atom's_sign": {"agree": 1, "disagree": 0, "too_close_to_tell": 3}, "on_each_pair's_order": {"agree": 4, "disagree": 0, "too_close_to_tell": 2}, "mean_difference": -0.02, "mean_absolute_difference_as_percent_of_the_mean_size": 6.9, "mean_absolute_difference_in_changes_between_atoms_as_percent_of_their_mean_size": 4.8}, "PBEsol against HSE06": {"on_each_atom's_sign": {"agree": 1, "disagree": 0, "too_close_to_tell": 3}, "on_each_pair's_order": {"agree": 4, "disagree": 0, "too_close_to_tell": 2}, "mean_difference": 0.035, "mean_absolute_difference_as_percent_of_the_mean_size": 13.8, "mean_absolute_difference_in_changes_between_atoms_as_percent_of_their_mean_size": 10.8}}, "median minutes for one hole on 32 CPUs, with each functional starting from the last one's orbitals": {"PBEsol": 6.3, "r²SCAN": 6.9, "HSE06": 33.8}, "run_times": ["single points of the ground state in VASP, in PBEsol, then r²SCAN, then HSE06, 2 runs (236 to 237 atoms): 2,810 to 3,259 s each on 32 vCPUs (AMD EPYC, Intel Xeon).", "single points with a core hole in VASP, in PBEsol, then r²SCAN, then HSE06, 15 runs (236 to 237 atoms): 2,081 to 6,707 s each on 32 vCPUs (AMD EPYC, Intel Xeon).", "single points with a core hole and no empty bands in VASP, from PBEsol's ground state, in PBEsol, then r²SCAN, 3 runs (236 to 237 atoms): 1,049 to 1,687 s each on 32 vCPUs (AMD EPYC)."]}